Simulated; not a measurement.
{"formula": "NbAu3Zn2", "space_group": "P4/mmm", "property": "Bader charges", "method": {"name": "r²SCAN, with Bader's analysis of the density", "program": "our DFT code", "known_error": "In our tests on over 100 crystals, our DFT code's and VASP's mean charges of an element differed by 0.01 e in the median, and by about 0.3 e at most, in perchlorates, where our DFT code's match a calculation with all the electrons."}, "notes": ["Sites are numbered by element in the order of the structure's list, and are given only where an element's atoms differ by 0.05 e or more.", "A Bader charge is not an oxidation state: in a salt it's usually smaller, and in an alloy it also counts how the atoms share the space.", "Our own script averages the atoms' charges, and gives any maximum of the density on a bond between two like atoms of a non-metal or metalloid to those atoms.", "Electrons between the atoms, as in an electride, count as an atom's unless the density has a maximum there.", "The values leave out spin–orbit coupling."], "values": {"mean_charges_e": {"Nb": 1.14, "Au": -0.76, "Zn": 0.57}, "charges_of_unlike_sites_e": {"Au1": -0.6, "Au2": -0.84}, "mean_basin_volumes_Å3": {"Nb": 14.4, "Au": 20.0, "Zn": 11.6}}, "structure": {"cell": {"a": 2.983, "c": 10.949}, "sites": [["Nb", "1a", 0, 0, 0], ["Au", "1d", 0.5, 0.5, 0.5], ["Au", "2h", 0.5, 0.5, 0.1796], ["Zn", "2g", 0, 0, 0.3397]], "relaxed_in": "r²SCAN", "starting_structure": "a calculated one from the Alexandria database"}, "ground_state": {"method": "r²SCAN", "program": "our DFT code", "energy_above_hull_meV_per_atom": 10, "magnetic_order": "none"}, "run_times": {"this_property": ["Our DFT code, r²SCAN single point with Bader charges (6 atoms, 864 k-points): 14 s on 4 vCPUs (AMD EPYC)."]}}